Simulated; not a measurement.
{"formula": "RhIrGe2", "space_group": "Pmn2_1", "property": "plasma frequency and Fermi velocity", "method": {"name": "r²SCAN", "program": "The DFT code and BoltzTraP2 26.3.1", "known_error": "In our tests on 28 metals, its plasma frequencies missed the measured ones by 13% in the median and were mostly too high, most of all in the magnets Fe and FeSn, at 1.7 and 2.6 times the measured."}, "notes": ["BoltzTraP2 interpolated the bands from 720 irreducible k-points. The sums over the Fermi surface are at 300 K, without spin–orbit coupling. The plasma frequency is Drude's, unscreened. All electrons are taken to have one mean free path λ, which isn't calculated. Correlations that make electrons heavier are left out."], "structure": {"cell": {"a": 3.466, "b": 5.615, "c": 6.323}, "sites": [["Rh", "2a", 0, 0.2469, 0], ["Ir", "2a", 0, 0.7461, 0.0862], ["Ge", "2a", 0, 0.0566, 0.366], ["Ge", "2a", 0, 0.5561, 0.7201]], "relaxed_in": "r²SCAN", "starting_structure": "a calculated one from the Open Quantum Materials Database"}, "values": {"plasma_frequency_eV": 4.71, "rms_fermi_velocity_1e5_m_per_s": 5.27, "resistivity_times_mean_free_path_1e-16_ohm_m2": 12.3, "lowest_plasma_frequency_eV": 3.03, "highest_plasma_frequency_eV": 6.27, "resistivity_times_mean_free_path_along_best_axis_1e-16_ohm_m2": 7.52, "resistivity_times_mean_free_path_along_worst_axis_1e-16_ohm_m2": 24.5}, "ground_state": {"method": "r²SCAN", "program": "dft", "energy_above_hull_meV_per_atom": 0, "magnetic_order": "none"}, "notes_on_the_results": {"notes": ["The plasma frequency is 6.27 eV along a, 4.27 along c and 3.03 along b, with a root mean square of 4.71. On their own k-mesh, these sums have 0.47 states per eV and atom at the Fermi level.", "The resistivity times λ is 7.52 × 10⁻¹⁶ Ω m² along a, 14.2 along c and 24.5 along b, with a harmonic mean of 12.3."]}, "run_times": {"this_property": ["r²SCAN single point with band energies (8 atoms, 360 k-points, bands at 112 k-points): 29 s on 4 vCPUs (AMD EPYC).", "r²SCAN single point with band energies, 4 runs (8 atoms, 360 k-points): from 17 s (bands at 288 k-points) to 24 s (bands at 720 k-points) on 16 vCPUs (AMD EPYC), summing to 75 s.", "BoltzTraP2, band interpolation and Boltzmann transport, 3 runs (8 atoms, 4 bands): from 5 s (112 irreducible k-points) to 6 s (720 irreducible k-points) on 4 vCPUs (Intel Xeon), summing to 17 s.", "Together these used 23 vCPU-minutes."]}}